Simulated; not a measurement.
{"formula": "Fe3Pd5", "space_group": "Cmmm", "property": "magnetic ground state among collinear orders", "method": {"name": "r²SCAN", "program": "dft", "known_error": "On metals of V to Ni other than oxides and halides in our tests, it told rightly whether a magnet has a net moment or is an antiferromagnet in 82 of 96, made strong magnets' net moments 14% too large on average, and gave moments to 13 of 22 that have no magnetic order. Its competing phases and elements may have used one too. Put on one zero, their energies agreed within 0.13 meV per atom in nine of ten, but about one magnetic run in fifty ended in another state."}, "notes": ["The moments are spins alone, and a site's is that within a sphere whose radius is about 0.4 of its atom's shortest bond.", "A label such as Fe1 counts that element's sites, in the structure's order.", "Moments that are too large can reverse the polarisation's sign, as they do in iron.", "r²SCAN puts the magnetic metals Cr, Fe and Co too low in energy beside many of their compounds, so one that has been made can seem unstable, most of all where that element is among its competing phases.", "In our tests r²SCAN made most magnetic metals' net moments too large, a few by over half. A weak moment can be several times too large, and even a large one may not be real."], "caution": "Some of these results are doubtful; see the notes after them.", "values": {"magnetic_order": "ferromagnetic", "kind_of_order_is_decided_in_this_method": true, "net_moment_μB_per_formula_unit": 11.55, "magnetisation_T": 1.2, "site_moments_μB": {"Fe1": 3.27, "Fe2": 3.43, "Pd1": 0.34, "Pd2": 0.37, "Pd3": 0.37}, "spin_polarisation_at_fermi_level_percent": -56, "list_of_orders": [{"order": "parallel spins", "energy_meV_per_magnetic_atom": 0}, {"order": "spins opposed in none of the Fe1–Fe2 pairs at 2.74 Å, half of the Fe2–Fe2 pairs at 3.80 Å and none at 3.84 Å", "energy_meV_per_magnetic_atom": 17.3}, {"order": "spins opposed in none of the Fe1–Fe2 pairs at 2.74 Å, all of the Fe2–Fe2 pairs at 3.80 Å and none at 3.84 Å", "energy_meV_per_magnetic_atom": 25}, {"order": "spins opposed in all of the Fe1–Fe2 pairs at 2.74 Å, all of the Fe2–Fe2 pairs at 3.80 Å and none at 3.84 Å", "energy_meV_per_magnetic_atom": 90}]}, "structure": {"cell": {"a": 7.594, "b": 7.77, "c": 3.816}, "sites": [["Fe", "2a", 0, 0, 0], ["Fe", "4j", 0, 0.2532, 0.5], ["Pd", "2b", 0.5, 0, 0], ["Pd", "4e", 0.25, 0.25, 0], ["Pd", "4h", 0.2368, 0, 0.5]], "relaxed_in": "r²SCAN", "starting_structure": "a calculated one, made by putting other elements into a structure from the Materials Project or the Crystallography Open Database and relaxing it with the learned potential PET-OMat"}, "ground_state": {"method": "r²SCAN", "program": "dft", "energy_above_hull_meV_per_atom": 18}, "notes_on_the_results": {"notes": ["By their coarse meshes of k-points, the list's energies can be several meV off.", "The polarisation is averaged over about 0.1 eV, and is negative since it favours the minority spin.", "Another structure of this formula, one from Alexandria in space group P4/mmm, lies 14 meV per atom below the crystal.", "This is the lowest state found from 16 collinear starts. The list's distances and energies, per Fe, are from rougher runs with fewer k-points, on the structure relaxed from parallel spins. With the two compared states relaxed and with the full k-points, the best other state of short period lies 25 meV per Fe higher. An order that turns over less often, as with two layers up and two down, lies closer to parallel spins, at +18.8 meV per Fe with the full k-points, but isn't counted as the best other state. The list leaves out further states, from +27 up."]}}